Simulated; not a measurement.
{"formula": "V2O5", "space_group": "Cmcm", "property": "orbital make-up of the electronic states", "method": {"name": "r²SCAN+rVV10, with Löwdin's projections of the states", "program": "our DFT code", "known_error": "In our tests on 61 crystals, our DFT code and VASP agreed within 0.05 eV on a centre and 1 point on a share nine times in ten, but another choice of orbitals often changes a share by 10 to 60% of itself, and typically moves a centre by 0.1 eV, or by 0.3 for an early metal's d and 0.7 for a metal's p."}, "notes": ["Our DFT code projects the states on free atoms' orbitals, made orthogonal by Löwdin's method, and our own script averages over energy, so counts and shares are approximate.", "A shell's centre is the mean energy of the middle 80% of its filled states, over all its element's atoms, and its marks are the means around their 10% and 90% points. Its count includes its share of the bonds, so a formally empty shell has one too.", "What a shell has below the lowest energy that is counted, as in the 2s bands of N, O and F, is left out, so its count can be short.", "Energies are from the valence-band top, and states are counted down to −12 eV. A shell may have gaps between its marks, so its centre is a mean and needn't be a level. Weight in a distant band can pull a mark far out, and the centre too.", "The shares of the highest filled and the lowest empty state are means over any states that are degenerate with them. Those within 0.3 eV can differ, since a flatter band nearby can outweigh that state.", "The rest of the states lies in shells that aren't named, such as most elements' outer s, or in no orbital, as between the atoms. Most metals' empty p shells aren't projected on, so their neighbours' counts and shares take in part of that weight.", "The remaining notes are on the crystal's structure and ground state.", "In our tests on thirteen oxides of pentavalent V, the gap in r²SCAN was from 13% narrower than the measured one to 30% wider, and more often wider."], "caution": "The crystal's structure or ground state is in some doubt; see the notes after the results.", "structure": {"cell": {"a": 3.529, "b": 9.737, "c": 11.371}, "sites": [["V", "8f", 0, 0.2031, 0.1047], ["O", "4c", 0, 0.2706, 0.25], ["O", "8f", 0, 0.0433, 0.1197], ["O", "8f", 0, 0.2506, 0.5682]], "relaxed_in": "r²SCAN+rVV10", "starting_structure": "a calculated one from the Alexandria database"}, "values": {"filled_shells": {"V 3d": {"electrons_per_atom": 2.9, "centre_eV": -2.86, "lower_mark_eV": -4.4, "upper_mark_eV": -1.2}, "O 2p": {"electrons_per_atom": 4.7, "centre_eV": -1.98, "lower_mark_eV": -4.1, "upper_mark_eV": -0.3}}, "shares_within_0.3_eV_of_the_valence_band_top_percent": {"O 2p": 96, "V 3d": 3, "the rest": 2}, "shares_within_0.3_eV_of_the_conduction_band_bottom_percent": {"V 3d": 89, "O 2p": 10, "the rest": 1}, "shares_of_the_highest_filled_state_percent": {"O 2p": 97, "V 3d": 2, "the rest": 1}, "shares_of_the_lowest_empty_state_percent": {"V 3d": 94, "O 2p": 6}}, "ground_state": {"method": "r²SCAN+rVV10", "program": "our DFT code", "energy_above_hull_meV_per_atom": 58, "magnetic_order": "none"}, "notes_on_the_results": {"notes": ["The remaining notes are on the crystal's structure and ground state.", "The crystal lies 58 meV per atom above another structure of this formula, one from our own calculations in space group P4/n.", "Another structure of this formula, a measured one (COD 2020756) in space group Pmmn, lies 44 meV per atom below the crystal."]}, "run_times": {"this_property": ["Our DFT code, r²SCAN+rVV10 single point with density of states (14 atoms, 192 k-points, 1,445-point k-mesh for the density of states): 22 s on 16 vCPUs (AMD EPYC)."]}}